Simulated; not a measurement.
{"formula": "Ca2TiVO6", "space_group": "P2_1/c", "property": "band gap and magnetic moments under pressure", "method": {"name": "r²SCAN+U (U = 1.4 eV on Ti and 1 eV on V), from cells of slightly less and more volume with the shape and atoms relaxed, at 0 K", "program": "dft", "known_error": "In our tests of r²SCAN on nine mostly stiff crystals without moments, the gap's dE/d ln V was on average 1.0 eV from the measured one and its dE/dP 7 meV per GPa, though a soft crystal's error per GPa can be many times that, and those tests say nothing of a magnet's slopes."}, "notes": ["The remaining notes are on the crystal's structure and ground state.", "r²SCAN+U can choose the wrong magnetic order, or give one to a crystal that really has none.", "A U can give moments to a compound with one d electron that really has none, as it does the metal SrVO₃, and VO₂, whose ions really pair."], "caution": "Some of these results are doubtful; see the notes after them.", "structure": {"cell": {"a": 5.338, "b": 5.386, "c": 9.305, "beta": 124.91}, "sites": [["Ca", "4e", 0.2422, 0.0391, 0.749], ["Ti", "2a", 0, 0, 0], ["V", "2d", 0.5, 0, 0.5], ["O", "4e", 0.1687, 0.2113, 0.461], ["O", "4e", 0.2622, 0.7181, 0.4633], ["O", "4e", 0.3209, 0.0178, 0.2488]], "relaxed_in": "r²SCAN+U (U = 1.4 eV on Ti and 1 eV on V)", "starting_structure": "a calculated one from the Alexandria database"}, "values": {"gap_slope_with_pressure_meV_per_GPa": -12.6, "gap_slope_with_log_volume_eV": 2.39, "least_direct_gap_slope_with_log_volume_eV": 0.92, "log_moment_slope_with_log_volume": 0.4, "hydrostatic_bulk_modulus_GPa": 190}, "ground_state": {"method": "r²SCAN+U", "program": "dft", "energy_above_hull_meV_per_atom": 7, "band_gap_eV": 0.62, "magnetic_order": "ferromagnetic"}, "notes_on_the_results": {"notes": ["With 2% less and more volume (steps of 0.02 in ln V), and the shape and atoms relaxed, in the same magnetic order, the pressure changes by +3.97 and −3.64 GPa, which is a bulk modulus of 190 GPa. Each 1% of volume changes a by 0.34%, b by 0.32% and c by 0.36%, and the angles too.", "The r²SCAN+U gap changes by −48 meV when squeezed and by +48 meV when stretched, so dE/d ln V is 2.39 eV and dE/dP is −12.6 meV per GPa.", "The least direct gap changes by −16 meV when squeezed and by +21 meV when stretched, so its dE/d ln V is 0.92 eV and its dE/dP is −4.8 meV per GPa.", "The integral of the spin density's size, which is 0.12 μB per atom, changes by −0.78% when squeezed and by +0.82% when stretched, so d ln m/d ln V is 0.40. The net moment doesn't change.", "A slope of under 1 eV in the volume is within the method's error, so even its sign is unsure."]}, "run_times": {"this_property": ["r²SCAN+U relaxation in a fixed cell, 7 runs (20 atoms, 200 k-points, spin-polarised): from 37 s (2 steps) to 1.9 min (6 steps) on 16 vCPUs (AMD EPYC), summing to 7.5 min.", "r²SCAN+U single point with band energies, 3 runs (20 atoms, 200 k-points, spin-polarised): from 23 s (bands at 69 k-points) to 40 s (bands at 71 k-points) on 16 vCPUs (AMD EPYC), summing to 98 s.", "Together these used 2.4 vCPU-hours."]}}